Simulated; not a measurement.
{"formula": "SrGe6N8", "space_group": "Imm2", "property": "second-order optical susceptibility", "method": {"name": "r²SCAN perturbation theory to third order, for the electrons at low frequency with the ions held", "program": "The DFT code, with our own scripts for the figures over directions", "known_error": "In our tests on 17 crystals with gaps over 1.5 eV in r²SCAN, a main entry was typically 15% from the one measured with infrared light and at worst 3 times it, in NaNO₂, and small entries were far rougher."}, "notes": ["The response has local fields but no excitons, and keeps r²SCAN's own gap, which is about 3.6 eV on its k-mesh, though a mesh can miss the band edges.", "d is half of χ⁽²⁾, in Voigt's notation with x, y and z along a, b and c. Symmetry, and Kleinman's at low frequency, gives the entries that aren't listed, and all change sign in the inverted crystal.", "A powder's d is Kurtz and Perry's root mean square over orientations, which ignores phase matching. The largest d is a size, without its sign.", "Miller's ratio is the powder's d over the cube of the mean linear susceptibility.", "The remaining notes are on the crystal's structure and ground state.", "The gap in r²SCAN is typically 20 to 30% too narrow, by our tests."], "values": {"powder_d_pm_per_V": 3.7, "largest_d_with_pump_and_harmonic_polarised_alike_pm_per_V": 8.38, "light_polarised_for_that_d": "along c", "d_pm_per_V": {"d33": -8.38, "d32": 3.28, "d31": 1.23}, "refractive_indices_for_light_polarised": {"along a": 2.212, "along b": 2.263, "along c": 2.237}, "miller_ratio_pm_per_V": 0.057}, "structure": {"cell": {"a": 8.277, "b": 9.698, "c": 5.081}, "sites": [["Sr", "2a", 0, 0, 0], ["Ge", "4d", 0, 0.3754, 0.4875], ["Ge", "8e", 0.2054, 0.3406, -0.0003], ["N", "4c", 0.1989, 0, 0.5889], ["N", "4d", 0, 0.3088, 0.1457], ["N", "8e", 0.1871, 0.3096, 0.6407]], "relaxed_in": "r²SCAN", "starting_structure": "a guess, made by putting other elements into another crystal's structure, and relaxing or resizing it with learned potentials"}, "ground_state": {"method": "r²SCAN", "program": "dft", "energy_above_hull_meV_per_atom": 0, "magnetic_order": "none"}, "run_times": {"this_property": ["r²SCAN DFPT Raman tensors and χ⁽²⁾ with their ground state (15 atoms, 3×3×3 k-mesh, 6×6×6 k-mesh for the density and further k-points of its own for the field's response): 2.4 min on 16 vCPUs (Intel Xeon)."]}}